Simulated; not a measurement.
{"formula": "SrEu2SbBr3", "space_group": "P4/mmm", "property": "band gap", "method": {"name": "HSE06, without phonons or spin–orbit coupling", "program": "our DFT code", "known_error": "In our tests on three rock-salt chalcogenides of divalent europium, HSE06's gap was 1 to 1.5 eV narrower than the measured one, and we have no test on its other compounds."}, "notes": ["With divalent europium this gap depends on the code: VASP's is usually about 0.3 eV narrower than our DFT code's.", "HSE06 with spin–orbit coupling isn't set up here for magnets.", "Spin–orbit coupling, which is left out, may change this gap.", "The remaining notes are on the crystal's structure and ground state.", "r²SCAN can make the volume of a compound of divalent Eu 5% too small."], "caution": "The crystal's structure or ground state is in some doubt; see the notes after the results.", "structure": {"cell": {"a": 6.297, "c": 6.336}, "sites": [["Sr", "1a", 0, 0, 0], ["Eu", "2e", 0, 0.5, 0.5], ["Sb", "1b", 0, 0, 0.5], ["Br", "1d", 0.5, 0.5, 0.5], ["Br", "2f", 0, 0.5, 0]], "relaxed_in": "r²SCAN+rVV10", "starting_structure": "a calculated one from the Open Quantum Materials Database"}, "values": {"band_gap_eV": 1.18, "gap_type": "direct", "valence_top_at": "Γ", "conduction_bottom_at": "Γ", "least_direct_gap_eV": 1.18, "band_gap_with_spin_orbit_eV": null}, "ground_state": {"method": "r²SCAN+rVV10", "program": "our DFT code", "energy_above_hull_meV_per_atom": 52, "band_gap_eV": 0.0, "band_gap_with_spin_orbit_eV": 0.0, "magnetic_order": "ferromagnetic", "kind_of_order_is_decided_in_this_method": false}, "notes_on_the_results": {"notes": ["Both edges belong to the majority spin.", "The structure was relaxed as a metal's, since r²SCAN+rVV10 leaves it no gap.", "The remaining notes are on the crystal's structure and ground state.", "The magnetic order is undecided, since the lowest states are too close to rank with confidence.", "r²SCAN puts europium's filled 4f states too high, which often closes a gap, and then makes its magnetic order unreliable. In that functional the crystal's electrons nearly fill whole bands, so the real one may well be a semiconductor.", "Spin–orbit coupling takes the ground state's density of states at the Fermi level from 0.02 to 0.10 per eV per atom.", "r²SCAN+rVV10 can choose the wrong magnetic order in a metal."]}, "run_times": {"this_property": ["Our DFT code, HSE06 single point with band energies (7 atoms, 54 k-points, bands at 10 k-points, spin-polarised): 40 s on 16 vCPUs (Intel Xeon)."]}}